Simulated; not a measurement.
{"formula": "PbI2", "space_group": "P6_3mc", "property": "effective masses", "method": {"name": "r²SCAN+rVV10 without spin–orbit coupling or phonons, as the bare bands' conductivity masses, averaged over each edge's carriers at 300 K", "program": "The DFT code and BoltzTraP2 26.3.1", "known_error": "Without spin–orbit coupling, masses in compounds of Tl, Pb, Bi, Po or At can be far off, and in our tests on two lead chalcogenides were about four times the measured ones or more."}, "notes": ["A carrier's mass is the harmonic mean over directions.", "The distance to the next band is the least at one k-point, among the states within 0.1 eV of the edge.", "Spin–orbit coupling on its heavy atoms can change the masses markedly.", "The remaining notes are on the crystal's structure and ground state.", "Without spin–orbit coupling, the gap in r²SCAN+rVV10 of a halide of Tl or Pb is typically about 10% too narrow.", "With spin–orbit coupling a gap in r²SCAN+rVV10 is usually too narrow, so it needn't be nearer the real one than the gap without."], "structure": {"cell": {"a": 4.561, "c": 28.228}, "sites": [["Pb", "2b", "1/3", "2/3", 0], ["Pb", "2b", "1/3", "2/3", 0.2498], ["I", "2a", 0, 0, 0.0667], ["I", "2a", 0, 0, 0.3164], ["I", "2b", "1/3", "2/3", 0.4334], ["I", "2b", "1/3", "2/3", 0.6831]], "relaxed_in": "r²SCAN+rVV10", "starting_structure": "a calculated one from the Materials Project"}, "values": {"electron_mass_mₑ": 0.38, "electron_masses_by_direction_mₑ": {"in the ab plane": 0.27, "along c": 1.8}, "electron_density_of_states_mass_mₑ": 0.47, "effective_density_of_conduction_states_at_300_K_per_cm3": 8.2e+18, "conduction_bottom_at": "Γ", "distance_to_the_next_conduction_band_eV": 0.0, "hole_mass_mₑ": 1.1, "hole_masses_by_direction_mₑ": {"in the ab plane": 1.4, "along c": 0.81}, "hole_density_of_states_mass_mₑ": 1.1, "effective_density_of_valence_states_at_300_K_per_cm3": 2.8e+19, "valence_top_at": "Γ", "distance_to_the_next_valence_band_eV": 0.0}, "ground_state": {"method": "r²SCAN+rVV10", "program": "dft", "energy_above_hull_meV_per_atom": 0, "magnetic_order": "none"}, "run_times": {"this_property": ["r²SCAN+rVV10 single point with band energies, 6 runs (12 atoms, 25 k-points): from 7 s (bands at 29 k-points) to 28 s (bands at 320 k-points) on 16 vCPUs, summing to 1.8 min.", "BoltzTraP2, band interpolation and Boltzmann transport (12 atoms, 8 bands, 176 irreducible k-points): 18 s on 4 vCPUs (AMD EPYC).", "Together these used 31 vCPU-minutes."]}}